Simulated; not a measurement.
{"formula": "Fr2LiGdI6", "space_group": "Fm-3m", "property": "electric field gradients and quadrupole couplings", "method": {"name": "r²SCAN+rVV10", "program": "dft", "known_error": "In our tests on 74 crystals, none a known magnet or with a U, 83 quadrupole couplings lay typically 10% from the measured ones, but small ones can be far off, and in four salts with nearly degenerate d orbitals Fe's Mössbauer splittings were mostly 1.6 to 3 times too large."}, "notes": ["The gradients are for atoms at rest. Vzz is the tensor's principal value of largest size. A coupling is the size of eQVzz/h, for the isotope's tabulated quadrupole moment Q (Stone, IAEA, INDC(NDS)-0833, 2021).", "Spin–orbit coupling is left out, which can move the gradients at and beside Gd and I. In our tests it moved some heavy elements' by next to nothing, and Bi's in Bi₂Se₃ by over half.", "The gradients are those of the magnetic state, whose order, uneven filling of the orbitals or slight distortion can give a site a gradient or an asymmetry that the structure's symmetry forbids. Where it makes a site's atoms differ, the largest is given. An NQR line leaves out the hyperfine field of that order, which would split it.", "The remaining notes are on the crystal's structure and ground state.", "Nearly all the compounds of Fr from which the hull is built are copies of like elements' compounds, so a missing competing phase is likelier than usual.", "The gap of a halide in r²SCAN+rVV10 is typically 25 to 35% too narrow, by our tests.", "With spin–orbit coupling a gap in r²SCAN+rVV10 is usually too narrow, so it needn't be nearer the real one than the gap without.", "r²SCAN+rVV10 can choose the wrong magnetic order, or give one to a crystal that really has none."], "caution": "The crystal's structure or ground state is in some doubt; see the notes after the results.", "structure": {"cell": {"a": 11.939}, "sites": [["Fr", "8c", 0.25, 0.25, 0.25], ["Li", "4a", 0, 0, 0], ["Gd", "4b", 0.5, 0.5, 0.5], ["I", "24e", 0.2467, 0, 0]], "relaxed_in": "r²SCAN+rVV10", "starting_structure": "a guess, made by putting other elements into another crystal's structure, with its cell estimated from like compounds, by learned potentials and a fit to DFT's volumes"}, "values": {"sites": {"Fr": {"Vzz_1e21_V_per_m2": 0.0}, "Li": {"Vzz_1e21_V_per_m2": 0.0}, "Gd": {"Vzz_1e21_V_per_m2": 0.0}, "I": {"Vzz_1e21_V_per_m2": 15.0, "asymmetry": 0.0, "Vzz_axis": "along ⟨100⟩ (along its bonds to Gd and Li)", "isotope": "127I", "quadrupole_coupling_size_MHz": 249, "highest_NQR_line_MHz": 74.7}}}, "ground_state": {"method": "r²SCAN+rVV10", "program": "dft", "energy_above_hull_meV_per_atom": 0, "magnetic_order": "ferromagnetic", "kind_of_order_is_decided_in_this_method": false}, "notes_on_the_results": {"notes": ["Among the atoms of I, Vzz lies along 3 different directions.", "By Löwdin's projections, I's p orbital along the axis of Vzz holds 1.75 electrons, and the two across it 1.88 each on average. These counts move charge from anions to cations, so they compare only between sites with like neighbours, and to about 0.03 electron. In our tests an imbalance of under 0.2 electron followed the gradient poorly.", "The remaining notes are on the crystal's structure and ground state.", "The magnetic order is undecided, since the lowest states are too close to rank with confidence. The spins lie 8.4 Å or more apart and hardly couple, so they would be paramagnetic at all but the lowest temperatures."]}, "run_times": {"this_property": ["r²SCAN+rVV10 single point with electric field gradients (10 atoms, 128 k-points, spin-polarised): 2.6 min on 4 vCPUs (Intel Xeon).", "r²SCAN+rVV10 single point (10 atoms, 128 k-points, spin-polarised): 3.4 min on 4 vCPUs (Intel Xeon).", "Together these used 24 vCPU-minutes."]}}